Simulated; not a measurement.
{"formula": "C21H14ClNO", "space_group": "P-1", "property": "band gap", "method": {"name": "HSE06, without phonons or spin–orbit coupling, but for the values that name the coupling", "program": "dft", "known_error": ""}, "notes": ["Coordinates of k are in the reciprocal axes of the conventional cell."], "values": {"band_gap_eV": 3.44, "gap_type": "direct", "valence_top_at": "zone-boundary point k = (0.5, 0, 0)", "conduction_bottom_at": "zone-boundary point k = (0.5, 0, 0)", "least_direct_gap_eV": 3.44, "band_gap_with_spin_orbit_eV": 3.44}, "structure": {"cell": {"a": 7.526, "b": 8.707, "c": 12.017, "alpha": 104.26, "beta": 92.94, "gamma": 93.9}, "sites": [["C", "2i", 0.0044, 0.2252, 0.2813], ["C", "2i", 0.0092, 0.8101, 0.8381], ["C", "2i", 0.0463, 0.1925, 0.7087], ["C", "2i", 0.0696, 0.2495, 0.9782], ["C", "2i", 0.0762, 0.1731, 0.593], ["C", "2i", 0.0747, 0.2927, 0.1041], ["C", "2i", 0.0964, 0.366, 0.3449], ["C", "2i", 0.1637, 0.4355, 0.1686], ["C", "2i", 0.1743, 0.4715, 0.2879], ["C", "2i", 0.194, 0.2021, 0.7853], ["C", "2i", 0.2084, 0.2315, 0.9106], ["C", "2i", 0.248, 0.1612, 0.5537], ["C", "2i", 0.3498, 0.5977, 0.7779], ["C", "2i", 0.3654, 0.1926, 0.746], ["C", "2i", 0.3953, 0.1705, 0.6304], ["C", "2i", 0.4126, 0.1415, 0.1147], ["C", "2i", 0.4076, 0.6213, 0.8929], ["C", "2i", 0.4178, 0.7022, 0.7171], ["C", "2i", 0.4691, 0.2517, 0.0548], ["C", "2i", 0.4675, 0.1655, 0.23], ["C", "2i", 0.494, 0.2151, 0.8456], ["H", "2i", 0.0364, 0.8329, 0.4685], ["H", "2i", 0.0619, 0.7739, 0.0675], ["H", "2i", 0.0595, 0.8571, 0.6755], ["H", "2i", 0.0874, 0.7989, 0.2619], ["H", "2i", 0.0813, 0.92, 0.8873], ["H", "2i", 0.1063, 0.3944, 0.4382], ["H", "2i", 0.2246, 0.5189, 0.1252], ["H", "2i", 0.2454, 0.5824, 0.3362], ["H", "2i", 0.2659, 0.1471, 0.4629], ["H", "2i", 0.2543, 0.4994, 0.7358], ["H", "2i", 0.3208, 0.04, 0.0728], ["H", "2i", 0.3593, 0.5394, 0.9415], ["H", "2i", 0.4186, 0.0834, 0.2781], ["H", "2i", 0.4707, 0.8368, 0.3986], ["O", "2i", 0.3434, 0.7865, 0.1518], ["N", "2i", 0.3933, 0.2378, 0.9418], ["Cl", "2i", 0.3597, 0.6661, 0.5707]], "relaxed_in": "r²SCAN+rVV10", "starting_structure": "a measured one from the Crystallography Open Database"}, "ground_state": {"method": "r²SCAN+rVV10", "program": "dft", "energy_above_hull_meV_per_atom": 233, "band_gap_eV": 2.75, "magnetic_order": "none"}, "notes_on_the_results": {"notes": ["The valence bands are as high at a point near k = (−0.36, 0.17, 0.09), to within 0.01 eV.", "Spin–orbit coupling doesn't change the gap in r²SCAN on this structure, and so is taken not to change HSE06's.", "The remaining notes are on the crystal's structure and ground state.", "Its volume ends 7% smaller than in the measured structure from which it began. The calculation leaves out thermal and zero-point expansion."]}, "run_times": {"this_property": ["HSE06 single point with band energies (76 atoms, 12 k-points, bands at 7 k-points): 35 s on 32 vCPUs (Intel Xeon).", "r²SCAN single point, 2 runs (76 atoms): 19 s (18 k-points) and 21 s (60 k-points) on 16 vCPUs.", "r²SCAN single point with band energies, 3 runs (76 atoms, 18 k-points): from 11 s (bands at 15 k-points) to 64 s (bands at 84 k-points) on 16 vCPUs, summing to 2.1 min.", "r²SCAN+SOC single point with band energies (76 atoms, 18 k-points, with a search for the band edges over many further k-points): 74 s on 16 vCPUs (Intel Xeon).", "Together these used 83 vCPU-minutes.", "Of these, the runs added for a study of the band edges with spin–orbit coupling (methods run: r²SCAN, r²SCAN+SOC) used 64 vCPU-minutes.", "A calculation may also rest on runs that weren't added for it."]}}